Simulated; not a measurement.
{"formula": "Y5MgS6", "space_group": "C2/m", "property": "electric field gradients and quadrupole couplings", "method": {"name": "r²SCAN", "program": "dft", "known_error": "In our tests on 74 crystals, 83 quadrupole couplings of various elements lay typically 10% from the measured ones, and within 25% four times in five, though small ones can be far off."}, "notes": ["The gradients are for atoms at rest. Vzz is the tensor's principal value of largest size. A coupling is the size of eQVzz/h, for the isotope's tabulated quadrupole moment Q (Stone, IAEA, INDC(NDS)-0833, 2021). A site's number counts its element's sites in the structure's order."], "structure": {"cell": {"a": 6.71, "b": 11.675, "c": 6.699, "beta": 109.59}, "sites": [["Y", "2a", 0, 0, 0], ["Y", "4g", 0, 0.3304, 0], ["Y", "4h", 0, 0.1669, 0.5], ["Mg", "2d", 0, 0.5, 0.5], ["S", "4i", 0.2632, 0, 0.741], ["S", "8j", 0.2398, 0.3405, 0.7414]], "relaxed_in": "r²SCAN", "starting_structure": "a calculated one from the Alexandria database"}, "values": {"sites": {"Y1": {"Vzz_1e21_V_per_m2": 3.1, "asymmetry": 0.38}, "Y2": {"Vzz_1e21_V_per_m2": -1.88, "asymmetry": 0.14}, "Y3": {"Vzz_1e21_V_per_m2": 0.68, "asymmetry": 0.31}, "Mg": {"Vzz_1e21_V_per_m2": -0.16, "asymmetry": 0.09, "Vzz_axis": "towards a neighbouring S", "isotope": "25Mg", "quadrupole_coupling_size_MHz": 0.758, "highest_NQR_line_MHz": 0.227}, "S1": {"Vzz_1e21_V_per_m2": 1.26, "asymmetry": 0.79, "isotope": "33S", "quadrupole_coupling_size_MHz": 2.11, "highest_NQR_line_MHz": 1.16}, "S2": {"Vzz_1e21_V_per_m2": 1.41, "asymmetry": 0.34, "isotope": "33S", "quadrupole_coupling_size_MHz": 2.36, "highest_NQR_line_MHz": 1.2}}}, "ground_state": {"method": "r²SCAN", "program": "dft", "energy_above_hull_meV_per_atom": 47, "magnetic_order": "none"}, "notes_on_the_results": {"notes": ["At Y1, Y2, Y3, S1 and S2, a coarser mesh of k-points may change the gradient by up to a quarter, or by 0.04 × 10²¹ V/m² where it is small."]}, "run_times": {"this_property": ["r²SCAN single point with electric field gradients, 2 runs (12 atoms): 9 s (360 k-points) and 16 s (900 k-points) on 16 vCPUs (AMD EPYC)."]}}